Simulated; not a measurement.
{"subject": "Diffusion of one Rh adatom at an A step (with a square microfacet) of Pd(111)", "series": ["Adatoms at an A step (with a square microfacet) of Pd(111), in which the adatom changes", "Rh adatoms at an A step (with a square microfacet) of metals' close-packed faces, in which the substrate's metal changes"], "substrate": "The cell has Pd₈₀ and one adatom, in 10.96 × 11.30 Å at 90°, and is 24.4 Å high. It was cut from the fcc crystal (a = 3.875 Å in PBEsol), with close-packed rows along x, and its lowest 40 atoms are held. The slab is the vicinal (3 2 2) face, whose straight steps have no kinks and lie only four or five rows apart. The clean slab was relaxed in each semilocal method, also from one random shake, which found nothing lower by over 0.02 eV. No other reconstruction was tried, whatever the real face does.", "method": {"PBEsol": "Plane-wave PAW in the DFT code, with a cutoff of 420 eV (the middle of a smooth one), 3 × 3 k-points centred on Γ, Gaussian smearing of 0.15 eV extrapolated to zero, and a dipole correction. Spin is collinear, with a free moment. Each site and saddle is converged to 0.03 eV/Å on DFT's own forces, and each saddle's DFT curvature along its path is negative or nearly zero, unless a doubt says otherwise. Forces had an SCF tolerance of 1e-6 eV an atom, which is looser than the default. Each energy had the default, and the program's search for lower electronic states. In a magnetic slab that search keeps the order of the slab's moments.", "r²SCAN+rVV10": "Converged in the same way at its own lattice constant (+0.4%), with a cutoff of 450 eV. Its points began at PBEsol's, and it had no search of its own for other sites or paths.", "RPBE": "Converged in the same way at its own lattice constant (+2.7%), with a cutoff of 420 eV. Its points began at PBEsol's, and it had no search of its own for other sites or paths.", "search": "The learned potential PET-MAD-S v1.6.0, corrected to this case's 25 PBEsol points, proposed the structures. From 19 unlike places it found 7 sites and traced 4 paths between sites, and 3 exchanges with one surface atom, of which DFT followed the lowest if it came within about 0.6 eV of the hops. Every energy here is DFT's, but which sites a saddle joins, and the stability of each point in other directions, rest on that corrected potential.", "left_out": "The energies have no zero-point or thermal part, and no spin–orbit coupling. The cell is neutral, and the surface has no defects but those named."}, "known_errors": ["Against 5 measured barriers along steps, r²SCAN+rVV10's median error is 35% (0.27 eV), and against 10 measured Ehrlich–Schwoebel barriers it is 0.15 eV (120% of their mean size), with 0.68 eV the worst. PBEsol's are 39% and 136%, and RPBE's 30% and 98%. Always guessing the median measured value would err by 18% and 0.05 eV (44%), so both miss our marks. It was noticed afterwards that one measured descent probably counts from a trap at the step's brink. Counted so, r²SCAN+rVV10's median error falls to 0.10 eV (85%), which still misses. Real steps have kinks, at which descent can be easier. On flat faces, mostly of metals, r²SCAN+rVV10's barriers have a median error of 26% against 87 measurements, which misses our mark of 20%.", "Against 26 measured adsorption energies of metal atoms, nearly all on metals, r²SCAN+rVV10's median error is 26% (0.53 eV; always guessing the measured median gives 15%), and it binds too strongly in 21. That misses our mark of 10%.", "A harder search from other starts, begun on another potential, was made for 7 random cases of this sort (1 slower one had not ended, and may do worse). It changed none of 27 barriers by over 0.03 eV, and 1 more had a value in only one of the searches. Rearranged structures are only met by chance, and it met one over 0.1 eV below the usual search's lowest in none of those cases.", "In 4 random cases at steps, one more layer with a finer k-mesh and more vacuum changed barriers by a mean of 0.02 eV (4% of their mean size) and at most 0.05 eV, and adsorption energies by a mean of 0.01 eV (1% or less of their mean size) and at most 0.01 eV. It changed one case's Ehrlich–Schwoebel barriers by more, from +0.09 to -0.06 eV by a hop, and from -0.07 to -0.16 by exchange. Wider terraces weren't tried. "], "meanings": "An adsorption energy is from the clean slab and the free atom, and is negative where the atom binds. The terrace's hop runs along the step, between the first and second rows behind the edge's own. A barrier for descending counts from the lowest site at the brink, or from the terrace's if the brink has none. An Ehrlich–Schwoebel barrier is the descent's saddle less that of the terrace's hop. In an exchange the adatom takes the place of an atom of the edge, and pushes it out to the step's foot. Exchange on the terrace and along the foot isn't covered, though on some (100) faces it is the terrace's easier move.", "doubts": ["Some of these results are doubtful; see the notes after them."], "energies_eV": {"barrier for hopping on the terrace": {"PBEsol": 0.081, "r²SCAN+rVV10": 0.051, "RPBE": 0.073}, "barrier for hopping along the step's foot": {"PBEsol": 0.688, "r²SCAN+rVV10": 0.579, "RPBE": 0.548}, "barrier for descending by a hop": {"PBEsol": 0.771, "r²SCAN+rVV10": 0.638, "RPBE": 0.598}, "Ehrlich–Schwoebel barrier, by a hop": {"PBEsol": 0.656, "r²SCAN+rVV10": 0.674, "RPBE": 0.559}, "barrier for descending by exchange": {"PBEsol": 0.136, "r²SCAN+rVV10": 0.083, "RPBE": 0.098}, "Ehrlich–Schwoebel barrier, by exchange": {"PBEsol": 0.021, "r²SCAN+rVV10": 0.119, "RPBE": 0.059}, "energy at the step's foot, from the terrace": {"PBEsol": -1.173, "r²SCAN+rVV10": -1.127, "RPBE": -0.901}, "adsorption energy at the step's foot": {"PBEsol": -5.438, "r²SCAN+rVV10": -4.772, "RPBE": -3.95}, "adsorption energy in the rearranged structure": {"PBEsol": -5.727}}, "agreement_between_methods": ["The barrier for hopping along the step's foot spans 0.140 eV among these 3 methods, or 23% of their mean size.", "The adsorption energy at the step's foot spans 1.488 eV among these 3 methods, or 32% of their mean size.", "Of descent by a hop and descent by exchange, descent by exchange is lower in PBEsol, r²SCAN+rVV10 and RPBE.", "They agree on the sign of each energy that more than one of them gives."], "rates_per_second": {"about": "At 25, 100, 250 and 400 °C, for crossing one copy of that saddle from the site that its barrier counts from, by transition-state theory with no tunnelling or recrossing. Every method takes PBEsol's prefactors, which treat the adatom alone, on a held slab, as a quantum harmonic oscillator. The prefactors haven't been checked against measurements, and an error of 0.1 eV in a barrier changes a rate 49-fold at 25 °C and 5.6-fold at 400 °C.", "hopping on the terrace": {"prefactor": "2.2e12, 2.2e12, 2.2e12, 2.2e12 (from vibrations of 2.8, 3.1 and 5.4 THz at the site, and 4.0 and 5.3 THz across the saddle)", "note": "The barrier is under 3 kT from 25 °C in r²SCAN+rVV10 and RPBE, and from 100 °C in PBEsol. The motion is then no longer by separate hops, and the rate is only a scale.", "PBEsol": "9.4e10, 1.8e11, 3.7e11, 5.5e11", "r²SCAN+rVV10": "3.0e11, 4.5e11, 7.1e11, 9.2e11", "RPBE": "1.3e11, 2.3e11, 4.4e11, 6.3e11", "fastest_over_slowest": "3.2, 2.5, 1.9, 1.7"}, "hopping along the step's foot": {"prefactor": "4.1e12, 4.1e12, 4.1e12, 4.1e12 (from vibrations of 3.7, 4.0 and 4.7 THz at the site, and 3.3 and 5.1 THz across the saddle)", "PBEsol": "9.7e0, 2.1e3, 9.6e5, 2.9e7", "r²SCAN+rVV10": "6.7e2, 6.2e4, 1.1e7, 1.9e8", "RPBE": "2.2e3, 1.6e5, 2.1e7, 3.2e8", "fastest_over_slowest": "2.3e2, 78, 22, 11"}, "descending by a hop": {"prefactor": "2.3e12, 2.3e12, 2.3e12, 2.3e12 (from vibrations of 3.0, 3.0 and 5.4 THz at the site, and 4.1 and 5.1 THz across the saddle)", "PBEsol": "2.1e-1, 8.8e1, 8.5e4, 3.9e6", "r²SCAN+rVV10": "3.8e1, 5.5e3, 1.6e6, 3.8e7", "RPBE": "1.8e2, 1.9e4, 4.0e6, 7.6e7", "fastest_over_slowest": "8.4e2, 2.2e2, 46, 20"}, "descending by exchange": {"prefactor": "2.2e12, 2.2e12, 2.2e12, 2.2e12 (assumed to be that for hopping on the terrace, so these rates may be tenfold off or more)", "note": "The barrier is under 3 kT from 100 °C in r²SCAN+rVV10, and from 250 °C in RPBE, and from 400 °C in PBEsol. The motion is then no longer by separate hops, and the rate is only a scale.", "PBEsol": "1.1e10, 3.2e10, 1.1e11, 2.1e11", "r²SCAN+rVV10": "8.7e10, 1.7e11, 3.5e11, 5.3e11", "RPBE": "4.9e10, 1.0e11, 2.5e11, 4.1e11", "fastest_over_slowest": "7.9, 5.2, 3.2, 2.5"}}, "sites_and_saddles_in_PBEsol": {"terrace site": {"nearest_neighbours_A": "2 Pd at 2.46, 1 Pd at 2.48", "distance_beyond_the_edge's_row_A": -3.92, "height_over_the_edge's_row_A": 1.92, "most_displaced_atom_of_the_slab": "Pd, by 0.09 Å", "adatom's_Bader_charge_e": 0.13, "adatom's_Hirshfeld_moment_muB": 1.09, "cell's_moment_muB": 5.03, "change_in_the_work_function_eV": -0.35, "atoms_around_the_adatom_A": "Rh 0.00 0.00 0.00; Pd 1.46 0.38 -1.94; Pd -1.46 0.38 -1.94; Pd 0.00 -2.01 -1.46; Pd 0.00 2.63 -2.34; Pd 2.73 -1.94 -1.47; Pd -2.74 -1.94 -1.47"}, "saddle on the terrace": {"energy_over_the_terrace_site_eV": 0.081, "nearest_neighbours_A": "2 Pd at 2.42, 1 Pd at 2.71, 1 Pd at 2.87", "distance_beyond_the_edge's_row_A": -3.41, "height_over_the_edge's_row_A": 1.85, "most_displaced_atom_of_the_slab": "Pd, by 0.26 Å", "adatom's_Bader_charge_e": 0.13, "adatom's_Hirshfeld_moment_muB": 1.21, "cell's_moment_muB": 6.13, "change_in_the_work_function_eV": -0.34, "adatom's_rough_share_of_the_motion_along_the_path": 0.91, "atoms_around_the_adatom_A": "Rh 0.00 0.00 0.00; Pd 0.72 1.01 -2.07; Pd -0.88 -1.63 -1.55; Pd 1.90 -1.35 -1.40; Pd -2.04 0.82 -1.85; Pd 0.60 -3.76 -1.12; Pd 3.39 0.90 -1.95; Pd 0.60 -1.14 -3.83; Pd -0.74 3.18 -2.40; Pd -3.54 -1.46 -1.51"}, "site at the brink": {"energy_over_the_terrace_site_eV": -0.034, "nearest_neighbours_A": "3 Pd at 2.46", "distance_beyond_the_edge's_row_A": -1.47, "height_over_the_edge's_row_A": 1.87, "most_displaced_atom_of_the_slab": "Pd, by 0.13 Å", "adatom's_Bader_charge_e": 0.1, "adatom's_Hirshfeld_moment_muB": 0.91, "cell's_moment_muB": 3.81, "change_in_the_work_function_eV": -0.33, "atoms_around_the_adatom_A": "Rh 0.00 0.00 0.00; Pd 1.44 0.52 -1.94; Pd 0.00 -1.94 -1.53; Pd -1.44 0.52 -1.94; Pd 2.72 -1.80 -1.51; Pd -2.72 -1.80 -1.51; Pd 0.00 2.76 -2.35"}, "saddle of the descent by a hop": {"energy_over_the_terrace_site_eV": 0.737, "nearest_neighbours_A": "2 Pd at 2.38", "distance_beyond_the_edge's_row_A": 0.92, "height_over_the_edge's_row_A": 1.57, "most_displaced_atom_of_the_slab": "Pd, by 0.18 Å", "adatom's_Bader_charge_e": 0.13, "adatom's_Hirshfeld_moment_muB": 1.32, "cell's_moment_muB": 5.48, "change_in_the_work_function_eV": -0.33, "adatom's_rough_share_of_the_motion_along_the_path": 0.94, "atoms_around_the_adatom_A": "Rh 0.00 0.00 0.00; Pd -1.55 0.57 -1.71; Pd 1.55 0.57 -1.71; Pd 0.00 2.80 -2.04; Pd -1.38 -1.54 -3.36; Pd 1.38 -1.54 -3.36; Pd 0.00 0.78 -3.94"}, "saddle of the descent by exchange": {"energy_over_the_terrace_site_eV": 0.102, "nearest_neighbours_A": "1 Pd at 2.39, 1 Pd at 2.42, 1 Pd at 2.62, 1 Pd at 2.63", "distance_beyond_the_edge's_row_A": -0.72, "height_over_the_edge's_row_A": 1.37, "most_displaced_atom_of_the_slab": "Pd, by 1.06 Å, with its neighbours 1 Rh at 2.39, 1 Pd at 2.47, 1 Pd at 2.54, 1 Pd at 2.68 Å", "adatom's_Bader_charge_e": 0.09, "adatom's_Hirshfeld_moment_muB": 0.98, "cell's_moment_muB": 4.21, "change_in_the_work_function_eV": -0.19, "adatom's_rough_share_of_the_motion_along_the_path": 0.37, "atoms_around_the_adatom_A": "Rh 0.00 0.00 0.00; Pd 1.03 -1.85 -1.11; Pd -1.00 1.46 -1.66; Pd -2.19 -0.89 -1.12; Pd 1.78 1.21 -1.51; Pd -0.85 -0.78 -3.38; Pd 3.40 -0.94 -1.14; Pd 1.84 -0.78 -3.43; Pd 0.45 3.61 -2.03"}, "site at the step's foot": {"energy_over_the_terrace_site_eV": -1.173, "nearest_neighbours_A": "2 Pd at 2.51, 2 Pd at 2.58, 1 Pd at 2.64", "distance_beyond_the_edge's_row_A": 2.23, "height_over_the_edge's_row_A": -0.15, "most_displaced_atom_of_the_slab": "Pd, by 0.13 Å", "adatom's_Bader_charge_e": 0.11, "adatom's_Hirshfeld_moment_muB": 0.84, "cell's_moment_muB": 4.89, "change_in_the_work_function_eV": -0.09, "atoms_around_the_adatom_A": "Rh 0.00 0.00 0.00; Pd -1.45 0.10 -2.05; Pd 1.45 0.10 -2.05; Pd -1.38 2.17 -0.25; Pd 1.38 2.17 -0.25; Pd 0.00 -2.19 -1.47; Pd 0.00 2.43 -2.56; Pd -2.75 -2.22 -1.54; Pd 2.75 -2.22 -1.54"}, "saddle along the step's foot": {"energy_over_the_terrace_site_eV": -0.485, "nearest_neighbours_A": "1 Pd at 2.42, 3 Pd at 2.61", "distance_beyond_the_edge's_row_A": 2.83, "height_over_the_edge's_row_A": -0.21, "most_displaced_atom_of_the_slab": "Pd, by 0.29 Å", "adatom's_Bader_charge_e": 0.13, "adatom's_Hirshfeld_moment_muB": 1.17, "cell's_moment_muB": 7.26, "change_in_the_work_function_eV": -0.13, "adatom's_rough_share_of_the_motion_along_the_path": 0.83, "atoms_around_the_adatom_A": "Rh 0.00 0.00 0.00; Pd 0.00 0.72 -2.31; Pd 0.00 2.59 -0.32; Pd -1.37 -1.63 -1.52; Pd 1.37 -1.63 -1.52; Pd -2.74 0.67 -2.00; Pd 2.74 0.67 -2.00; Pd 2.74 2.75 -0.33; Pd -2.74 2.75 -0.33; Pd 0.00 -3.97 -1.14"}, "rearranged structure": {"energy_over_the_terrace_site_eV": -1.461, "nearest_neighbours_A": "1 Pd at 2.59, 1 Pd at 2.60, 1 Pd at 2.61, 1 Pd at 2.64, 1 Pd at 2.66, 1 Pd at 2.69, 1 Pd at 2.70, 1 Pd at 2.72", "distance_beyond_the_edge's_row_A": -0.03, "height_over_the_edge's_row_A": -0.1, "most_displaced_atom_of_the_slab": "Pd, by 2.58 Å, with its neighbours 1 Pd at 2.58, 1 Rh at 2.60, 1 Pd at 2.63, 1 Pd at 2.67, 1 Pd at 2.74 Å", "adatom's_Bader_charge_e": 0.08, "adatom's_Hirshfeld_moment_muB": 0.45, "cell's_moment_muB": 4.18, "change_in_the_work_function_eV": -0.08, "atoms_around_the_adatom_A": "Rh 0.00 0.00 0.00; Pd 1.37 0.22 -2.18; Pd 1.27 -2.21 0.53; Pd -1.40 0.23 -2.19; Pd -1.35 2.25 -0.27; Pd 1.35 2.28 -0.27; Pd -0.10 -2.11 -1.66; Pd -2.70 -0.03 0.11; Pd 2.72 0.00 0.14; Pd -0.01 2.57 -2.62; Pd -2.79 -2.13 -1.56; Pd 2.77 -2.12 -1.62"}}, "clean_surface": {"work_function_eV": {"PBEsol": 5.22, "r²SCAN+rVV10": 5.1, "RPBE": 4.89}, "largest_Hirshfeld_moment_of_an_atom_muB": {"PBEsol": 0.0, "r²SCAN+rVV10": 0.48, "RPBE": 0.37}}, "free_atom": {"moment_muB": {"PBEsol": 3.0, "r²SCAN+rVV10": 3.0, "RPBE": 3.0}}, "notes_on_the_results": {"doubts": ["The search met a structure in which the atom has gone beneath the surface, or displaced or reacted with its atoms, and which is 0.29 eV lower in PBEsol. So any barriers are those of a metastable adatom. In PBEsol that structure is the exchange's end.", "The clean slab is magnetic in r²SCAN+rVV10 (up to 0.48 μB on an atom) and RPBE (up to 0.37 μB on an atom), but not in PBEsol. That magnetism may be an error of the functional, which its values then carry."]}, "run_times": ["r²SCAN+rVV10 relaxation of a bulk metal in the DFT code (1 atoms): 9 s on 8 vCPUs (AMD EPYC).", "r²SCAN+rVV10 relaxation of a clean slab (80 atoms): 2,208 s on 16 vCPUs (AMD EPYC).", "PBEsol relaxation of a bulk metal in the DFT code (1 atoms): 7 s on 8 vCPUs (AMD EPYC).", "PBEsol relaxation of a clean slab, 2 runs (80 atoms): 190 to 697 s each on 16 vCPUs (Intel Xeon).", "search for sites and paths on the learned potential PET-MAD-S v1.6.0 (81 atoms): 259 s on 8 vCPUs (Intel Xeon).", "PBEsol single points that steer the search in the DFT code, 7 runs (81 atoms): 13 to 23 s each on one H100.", "search for sites and paths on the learned potential PET-MAD-S v1.6.0, corrected to the DFT points so far, 3 runs (81 atoms): 245 to 412 s each on 8 vCPUs (AMD EPYC, Intel Xeon).", "PBEsol points that settle a minimum, and its search for lower states, in the DFT code, 4 runs (81 atoms): 33 to 40 s each on one H100.", "PBEsol points that settle a saddle, and its search for lower states, in the DFT code, 4 runs (81 atoms): 38 to 75 s each on one H100.", "PBEsol single point of a clean slab, with the search for lower states, in the DFT code (80 atoms): 1,566 s on 16 vCPUs (Intel Xeon).", "PBEsol states of a free atom in the DFT code (1 atoms): 15 s on 8 vCPUs (AMD EPYC).", "PBEsol single points for the adatom's vibrations in the DFT code, 6 runs (81 atoms): 33 to 51 s each on one H100.", "r²SCAN+rVV10 single point of a clean slab, with the search for lower states, in the DFT code (80 atoms): 817 s on 16 vCPUs (Intel Xeon 6975P-C).", "r²SCAN+rVV10 states of a free atom in the DFT code (1 atoms): 35 s on 8 vCPUs (AMD EPYC).", "r²SCAN+rVV10 points that settle a minimum, and its search for lower states, in the DFT code, 4 runs (81 atoms): 51 to 93 s each on one H100.", "r²SCAN+rVV10 points that settle a saddle, and its search for lower states, in the DFT code, 4 runs (81 atoms): 63 to 136 s each on one H100.", "RPBE relaxation of a bulk metal in the DFT code (1 atoms): 12 s on 8 vCPUs (AMD EPYC).", "RPBE relaxation of a clean slab, 2 runs (80 atoms): 157 to 721 s each on 16 vCPUs (AMD EPYC 9755).", "RPBE single point of a clean slab, with the search for lower states, in the DFT code (80 atoms): 716 s on 16 vCPUs (AMD EPYC 9755).", "RPBE states of a free atom in the DFT code (1 atoms): 13 s on 8 vCPUs (AMD EPYC).", "RPBE points that settle a minimum, and its search for lower states, in the DFT code, 4 runs (81 atoms): 49 to 74 s each on one H100.", "RPBE points that settle a saddle, and its search for lower states, in the DFT code, 4 runs (81 atoms): 57 to 91 s each on one H100."]}